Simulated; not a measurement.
{"formula": "BaSnGe", "space_group": "P3m1", "property": "band gap under pressure", "method": {"name": "r²SCAN, from cells of slightly less and more volume with the shape and atoms relaxed, at 0 K", "program": "dft", "known_error": "In our tests of r²SCAN on nine mostly stiff crystals without moments, the gap's dE/d ln V was on average 1.0 eV from the measured one and its dE/dP 7 meV per GPa, though a soft crystal's error per GPa can be many times that."}, "notes": ["The slopes leave out spin–orbit coupling, which can change them."], "caution": "Some of these results are doubtful; see the notes after them.", "structure": {"cell": {"a": 4.467, "c": 5.551}, "sites": [["Ba", "1a", 0, 0, 0], ["Sn", "1b", "1/3", "2/3", 0.4406], ["Ge", "1c", "2/3", "1/3", 0.6339]], "relaxed_in": "r²SCAN", "starting_structure": "a calculated one from the Alexandria database"}, "values": {"gap_slope_with_pressure_meV_per_GPa": -54.2, "gap_slope_with_log_volume_eV": 2.23, "least_direct_gap_slope_with_log_volume_eV": 0.23, "hydrostatic_bulk_modulus_GPa": 41.1}, "ground_state": {"method": "r²SCAN", "program": "dft", "energy_above_hull_meV_per_atom": 11, "band_gap_eV": 0.08, "band_gap_with_spin_orbit_eV": 0.06, "magnetic_order": "none"}, "notes_on_the_results": {"notes": ["With 1% less and more volume (steps of 0.01 in ln V), and the shape and atoms relaxed, the pressure changes by +0.42 and −0.40 GPa, which is a bulk modulus of 41.1 GPa. Each 1% of volume changes a by 0.27% and c by 0.45%.", "The r²SCAN gap changes by −21 meV when squeezed and by +23 meV when stretched, so dE/d ln V is 2.23 eV and dE/dP is −54.2 meV per GPa.", "The least direct gap changes by −1 meV when squeezed and by +4 meV when stretched, so its dE/d ln V is 0.23 eV and its dE/dP is −5.6 meV per GPa. The two sides differ, so that slope is rough.", "A slope of under 1 eV in the volume is within the method's error, so even its sign is unsure.", "The remaining notes are on the crystal's structure and ground state.", "In r²SCAN, a gap as narrow as this crystal's is often half the real one, or less."]}, "run_times": {"this_property": ["r²SCAN relaxation in a fixed cell, 5 runs (3 atoms, 525 k-points): from 9 s (1 step) to 19 s (4 steps) on 4 vCPUs (AMD EPYC), summing to 72 s.", "r²SCAN single point with band energies, 3 runs (3 atoms, 288 k-points): from 12 s (bands at 134 k-points) to 18 s (bands at 133 k-points) on 4 vCPUs (AMD EPYC), summing to 48 s.", "Together these used 8.0 vCPU-minutes."]}}